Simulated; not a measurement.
{"formula": "Sr2P7Cl", "space_group": "C2/c", "property": "band gap", "method": {"name": "HSE06, without phonons or spin–orbit coupling, but for the values that name the coupling", "program": "dft", "known_error": "In our tests on 150 semiconductors to which it gave 1 to 4 eV, HSE06 missed the measured gap by 0.3 eV on average, and was up to about 1 eV too narrow in ionic ones."}, "notes": ["HSE06's band edges were sought on its k-mesh, at points where the ground state's bands lie at or near their edges, and where its own levels pointed to a narrower gap. So a place that symmetry doesn't fix is usually taken from those bands, and is only rough.", "Coordinates of k are in the reciprocal axes of the conventional cell."], "caution": "The crystal's structure or ground state is in some doubt; see the notes after the results.", "values": {"band_gap_eV": 2.65, "gap_type": "indirect, but nearly direct", "valence_top_at": "near k = (0.42, 0, 0.24)", "conduction_bottom_at": "zone-boundary point k = (1, 0, 0)", "least_direct_gap_eV": 2.66, "least_direct_gap_at": "near k = (0.53, 0, 0.07)", "band_gap_with_spin_orbit_eV": 2.66}, "structure": {"cell": {"a": 14.609, "b": 12.226, "c": 22.337, "beta": 103.86}, "sites": [["Sr", "4e", 0, 0.1399, 0.25], ["Sr", "4e", 0, 0.7152, 0.25], ["Sr", "8f", 0.0876, 0.201, 0.946], ["Sr", "8f", 0.1561, 0.4894, 0.6062], ["Sr", "8f", 0.2283, 0.4923, 0.3881], ["P", "8f", 0.0176, 0.3038, 0.0818], ["P", "8f", 0.0528, 0.0521, 0.4424], ["P", "8f", 0.0748, 0.3087, 0.5106], ["P", "8f", 0.0772, 0.1392, 0.0867], ["P", "8f", 0.0863, 0.2892, 0.3626], ["P", "8f", 0.1115, 0.1352, 0.668], ["P", "8f", 0.1537, 0.1622, 0.507], ["P", "8f", 0.1553, 0.1298, 0.8269], ["P", "8f", 0.1606, 0.1487, 0.4077], ["P", "8f", 0.167, 0.0294, 0.7478], ["P", "8f", 0.1692, 0.2853, 0.2414], ["P", "8f", 0.1804, 0.4604, 0.2447], ["P", "8f", 0.1962, 0.2762, 0.6989], ["P", "8f", 0.2251, 0.2745, 0.807], ["Cl", "8f", 0.0362, 0.4057, 0.866], ["Cl", "8f", 0.2151, 0.3891, 0.0032]], "relaxed_in": "r²SCAN+rVV10", "starting_structure": "a calculated one from the Materials Project"}, "ground_state": {"method": "r²SCAN+rVV10", "program": "dft", "energy_above_hull_meV_per_atom": 2, "band_gap_eV": 2.15, "magnetic_order": "none"}, "notes_on_the_results": {"notes": ["At their nearest, the two edges' k-points lie 0.25 Å⁻¹ apart.", "The gap with spin–orbit coupling is HSE06's, plus the 0.01 eV that the coupling adds to the gap in r²SCAN on this structure.", "The remaining notes are on the crystal's structure and ground state.", "Learned potentials relaxed some other structures of this formula and put them higher, and DFT didn't calculate them, so one may still be lower."]}, "run_times": {"this_property": ["HSE06 single point with band energies (80 atoms, 4 k-points, bands at 3 k-points): 98 s on 32 vCPUs (Intel Xeon).", "r²SCAN single point, 2 runs (80 atoms): 23 s (9 k-points) and 55 s (24 k-points) on 16 vCPUs (Intel Xeon).", "r²SCAN single point with band energies, 3 runs (80 atoms, 9 k-points): from 63 s (bands at 15 k-points) to 2.1 min (bands at 35 k-points) on 16 vCPUs (Intel Xeon), summing to 4.4 min.", "r²SCAN+SOC single point with band energies (80 atoms, 9 k-points, with a search for the band edges over many further k-points): 3.0 min on 16 vCPUs (Intel Xeon).", "Together these used 3.2 vCPU-hours.", "Of these, the runs added for a study of the band edges with spin–orbit coupling (methods run: r²SCAN, r²SCAN+SOC) used 2.3 vCPU-hours.", "A calculation may also rest on runs that weren't added for it."]}}